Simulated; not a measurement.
{"series": "Wet etching by water, with 2 further water molecules: MH₂ with two M′H₃ groups, one of which leaves", "what_changes": "the elements M and M′", "about": "These values are gathered from the members' own records, and the series may have further members that aren't given here. A pair of members is compared in the methods that have both. The methods disagree on it if two put it in opposite orders, each by more than any stated margin, and it's otherwise too close to tell if one is within that margin. Signs are counted likewise. A percentage is null where the mean size is within the margin. Agreement between methods doesn't show that they're right.", "quantities": [{"quantity": "the free-energy barrier at 25 °C, in kJ/mol, as the largest rise from the separate reactants, their complex or an intermediate", "methods_and_checks": ["Each cluster is a free molecule, whose name gives the bond that breaks after a dash, or as atoms 1 and 2 of its SMILES, and one step's rate isn't a film's etch rate. The functionals' values are def2-TZVPD single points by PySCF 2.15.1, in SMD water unless another continuum is named, on B3LYP-D4's structures, which a learned potential proposed, and with B3LYP-D4's vibrations. Any CCSD(T) is Psi4 1.11's DLPNO, with MP2's correction to the basis limit and ωB97M-V's solvation. The separate reactants are the cluster alone, and the etchant with its waters, each at 1 mol/L but for water, which is pure. Every method's barrier is along the path whose top is the lowest found by ωB97M-V, though it may start from a minimum beside that path, and every method's highest free energy is on that same path, which needn't be the lowest by the other methods. These calculations missed their check against measurements. ωB97M-V's barriers are 13 kJ/mol (17%) off on average for molecules in water, and order 49 of 53 clearly different pairs rightly, but its differences are about as far off as the measured ones are large. Against films' etch rates it's 27 kJ/mol (30%) off for Si, Ge and their compounds, and 44 (54%) too low for metals' oxides. It orders only 24 of 35 clear pairs of films rightly, and wrongly makes nitride faster than silica in dilute HF, and Ge slower than Si in H₂O₂."], "members": [{"member": "SiH₂(SiH₃)–SiH₃", "note": "Direct.", "ωB97M-V": 151.3, "PBE0-D3(BJ)": 146.0, "r²SCAN-D4": 142.7, "LC-ωPBE-D3(BJ)": 163.8, "CCSD(T)": 168.1, "ωB97M-V in C-PCM": 161.7}, {"member": "SiH₂(GeH₃)–GeH₃", "note": "Direct. Its record lists a doubt.", "ωB97M-V": 126.7, "PBE0-D3(BJ)": 132.9, "r²SCAN-D4": 125.9, "LC-ωPBE-D3(BJ)": 147.0, "ωB97M-V in C-PCM": 146.1}, {"member": "GeH₂(SiH₃)–SiH₃", "note": "Direct.", "ωB97M-V": 209.7, "PBE0-D3(BJ)": 201.6, "r²SCAN-D4": 201.7, "LC-ωPBE-D3(BJ)": 224.0, "CCSD(T)": 227.9, "ωB97M-V in C-PCM": 216.2}, {"member": "GeH₂(GeH₃)–GeH₃", "note": "Direct.", "ωB97M-V": 175.5, "PBE0-D3(BJ)": 174.6, "r²SCAN-D4": 168.1, "LC-ωPBE-D3(BJ)": 191.8, "ωB97M-V in C-PCM": 194.2}], "agreement": {"margin": 4.0, "all methods": {"on_each_member's_sign": {"agree": 4, "disagree": 0}, "on_each_pair's_order": {"agree": 6, "disagree": 0}}, "PBE0-D3(BJ) against ωB97M-V": {"on_each_member's_sign": {"agree": 4, "disagree": 0}, "on_each_pair's_order": {"agree": 6, "disagree": 0}, "mean_difference": -2.03, "mean_absolute_difference_as_percent_of_the_mean_size": 3.1, "mean_absolute_difference_in_changes_between_members_as_percent_of_their_mean_size": 17.3}, "r²SCAN-D4 against ωB97M-V": {"on_each_member's_sign": {"agree": 4, "disagree": 0}, "on_each_pair's_order": {"agree": 6, "disagree": 0}, "mean_difference": -6.2, "mean_absolute_difference_as_percent_of_the_mean_size": 3.7, "mean_absolute_difference_in_changes_between_members_as_percent_of_their_mean_size": 8.8}, "LC-ωPBE-D3(BJ) against ωB97M-V": {"on_each_member's_sign": {"agree": 4, "disagree": 0}, "on_each_pair's_order": {"agree": 6, "disagree": 0}, "mean_difference": 15.9, "mean_absolute_difference_as_percent_of_the_mean_size": 9.6, "mean_absolute_difference_in_changes_between_members_as_percent_of_their_mean_size": 9.3}, "ωB97M-V in C-PCM against ωB97M-V": {"on_each_member's_sign": {"agree": 4, "disagree": 0}, "on_each_pair's_order": {"agree": 6, "disagree": 0}, "mean_difference": 13.7, "mean_absolute_difference_as_percent_of_the_mean_size": 8.3, "mean_absolute_difference_in_changes_between_members_as_percent_of_their_mean_size": 17.2}, "CCSD(T) against ωB97M-V": {"on_each_member's_sign": {"agree": 2, "disagree": 0}, "on_each_pair's_order": {"agree": 1, "disagree": 0}, "mean_difference": 17.5, "mean_absolute_difference_as_percent_of_the_mean_size": 9.7, "mean_absolute_difference_in_changes_between_members_as_percent_of_their_mean_size": 2.4}}}, {"quantity": "the path's highest free energy above the separate reactants at 25 °C, in kJ/mol", "methods_and_checks": ["Each cluster is a free molecule, whose name gives the bond that breaks after a dash, or as atoms 1 and 2 of its SMILES, and one step's rate isn't a film's etch rate. The functionals' values are def2-TZVPD single points by PySCF 2.15.1, in SMD water unless another continuum is named, on B3LYP-D4's structures, which a learned potential proposed, and with B3LYP-D4's vibrations. Any CCSD(T) is Psi4 1.11's DLPNO, with MP2's correction to the basis limit and ωB97M-V's solvation. The separate reactants are the cluster alone, and the etchant with its waters, each at 1 mol/L but for water, which is pure. Every method's barrier is along the path whose top is the lowest found by ωB97M-V, though it may start from a minimum beside that path, and every method's highest free energy is on that same path, which needn't be the lowest by the other methods. These calculations missed their check against measurements. ωB97M-V's barriers are 13 kJ/mol (17%) off on average for molecules in water, and order 49 of 53 clearly different pairs rightly, but its differences are about as far off as the measured ones are large. Against films' etch rates it's 27 kJ/mol (30%) off for Si, Ge and their compounds, and 44 (54%) too low for metals' oxides. It orders only 24 of 35 clear pairs of films rightly, and wrongly makes nitride faster than silica in dilute HF, and Ge slower than Si in H₂O₂."], "members": [{"member": "SiH₂(SiH₃)–SiH₃", "ωB97M-V": 151.3, "PBE0-D3(BJ)": 146.0, "r²SCAN-D4": 142.7, "LC-ωPBE-D3(BJ)": 163.8, "CCSD(T)": 168.1, "ωB97M-V in C-PCM": 161.7}, {"member": "SiH₂(GeH₃)–GeH₃", "ωB97M-V": 126.7, "PBE0-D3(BJ)": 132.9, "r²SCAN-D4": 125.9, "LC-ωPBE-D3(BJ)": 147.0, "ωB97M-V in C-PCM": 146.1}, {"member": "GeH₂(SiH₃)–SiH₃", "ωB97M-V": 209.7, "PBE0-D3(BJ)": 201.6, "r²SCAN-D4": 201.7, "LC-ωPBE-D3(BJ)": 224.0, "CCSD(T)": 227.9, "ωB97M-V in C-PCM": 216.2}, {"member": "GeH₂(GeH₃)–GeH₃", "ωB97M-V": 175.5, "PBE0-D3(BJ)": 174.6, "r²SCAN-D4": 168.1, "LC-ωPBE-D3(BJ)": 191.8, "ωB97M-V in C-PCM": 194.2}], "agreement": {"margin": 4.0, "all methods": {"on_each_member's_sign": {"agree": 4, "disagree": 0}, "on_each_pair's_order": {"agree": 6, "disagree": 0}}, "PBE0-D3(BJ) against ωB97M-V": {"on_each_member's_sign": {"agree": 4, "disagree": 0}, "on_each_pair's_order": {"agree": 6, "disagree": 0}, "mean_difference": -2.03, "mean_absolute_difference_as_percent_of_the_mean_size": 3.1, "mean_absolute_difference_in_changes_between_members_as_percent_of_their_mean_size": 17.3}, "r²SCAN-D4 against ωB97M-V": {"on_each_member's_sign": {"agree": 4, "disagree": 0}, "on_each_pair's_order": {"agree": 6, "disagree": 0}, "mean_difference": -6.2, "mean_absolute_difference_as_percent_of_the_mean_size": 3.7, "mean_absolute_difference_in_changes_between_members_as_percent_of_their_mean_size": 8.8}, "LC-ωPBE-D3(BJ) against ωB97M-V": {"on_each_member's_sign": {"agree": 4, "disagree": 0}, "on_each_pair's_order": {"agree": 6, "disagree": 0}, "mean_difference": 15.9, "mean_absolute_difference_as_percent_of_the_mean_size": 9.6, "mean_absolute_difference_in_changes_between_members_as_percent_of_their_mean_size": 9.3}, "ωB97M-V in C-PCM against ωB97M-V": {"on_each_member's_sign": {"agree": 4, "disagree": 0}, "on_each_pair's_order": {"agree": 6, "disagree": 0}, "mean_difference": 13.7, "mean_absolute_difference_as_percent_of_the_mean_size": 8.3, "mean_absolute_difference_in_changes_between_members_as_percent_of_their_mean_size": 17.2}, "CCSD(T) against ωB97M-V": {"on_each_member's_sign": {"agree": 2, "disagree": 0}, "on_each_pair's_order": {"agree": 1, "disagree": 0}, "mean_difference": 17.5, "mean_absolute_difference_as_percent_of_the_mean_size": 9.7, "mean_absolute_difference_in_changes_between_members_as_percent_of_their_mean_size": 2.4}}}, {"quantity": "the free energy of the whole reaction with the neutral reagent, between separate molecules with no explicit water at 25 °C, in kJ/mol", "methods_and_checks": ["Each cluster is a free molecule, whose name gives the bond that breaks after a dash, or as atoms 1 and 2 of its SMILES, and one step's rate isn't a film's etch rate. The functionals' values are def2-TZVPD single points by PySCF 2.15.1, in SMD water unless another continuum is named, on B3LYP-D4's structures, which a learned potential proposed, and with B3LYP-D4's vibrations. Any CCSD(T) is Psi4 1.11's DLPNO, with MP2's correction to the basis limit and ωB97M-V's solvation. The separate reactants are the cluster alone, and the etchant with its waters, each at 1 mol/L but for water, which is pure.", "Against eight measured equilibria, ωB97M-V's net reactions are 28 kJ/mol (109%) too favourable for the four in which HF replaces a borate's OH, and 6 (47%) off on average for the rest."], "members": [{"member": "SiH₂(SiH₃)–SiH₃", "ωB97M-V": -72.9, "PBE0-D3(BJ)": -51.1, "r²SCAN-D4": -63.9, "LC-ωPBE-D3(BJ)": -58.8, "CCSD(T)": -66.5, "ωB97M-V in C-PCM": -77.0}, {"member": "SiH₂(GeH₃)–GeH₃", "ωB97M-V": -59.7, "PBE0-D3(BJ)": -43.1, "r²SCAN-D4": -55.2, "LC-ωPBE-D3(BJ)": -50.8, "CCSD(T)": -54.7, "ωB97M-V in C-PCM": -63.8}, {"member": "GeH₂(SiH₃)–SiH₃", "ωB97M-V": -3.8, "PBE0-D3(BJ)": 12.1, "r²SCAN-D4": 2.0, "LC-ωPBE-D3(BJ)": 5.4, "CCSD(T)": 4.0, "ωB97M-V in C-PCM": -3.7}, {"member": "GeH₂(GeH₃)–GeH₃", "ωB97M-V": 8.3, "PBE0-D3(BJ)": 20.3, "r²SCAN-D4": 10.3, "LC-ωPBE-D3(BJ)": 12.8, "CCSD(T)": 15.0, "ωB97M-V in C-PCM": 9.5}], "agreement": {"margin": 4.0, "all methods": {"on_each_member's_sign": {"agree": 3, "disagree": 0, "too_close_to_tell": 1}, "on_each_pair's_order": {"agree": 6, "disagree": 0}}, "PBE0-D3(BJ) against ωB97M-V": {"on_each_member's_sign": {"agree": 3, "disagree": 0, "too_close_to_tell": 1}, "on_each_pair's_order": {"agree": 6, "disagree": 0}, "mean_difference": 16.6, "mean_absolute_difference_as_percent_of_the_mean_size": 45.8, "mean_absolute_difference_in_changes_between_members_as_percent_of_their_mean_size": 10.1}, "r²SCAN-D4 against ωB97M-V": {"on_each_member's_sign": {"agree": 3, "disagree": 0, "too_close_to_tell": 1}, "on_each_pair's_order": {"agree": 6, "disagree": 0}, "mean_difference": 5.33, "mean_absolute_difference_as_percent_of_the_mean_size": 14.7, "mean_absolute_difference_in_changes_between_members_as_percent_of_their_mean_size": 7.4}, "LC-ωPBE-D3(BJ) against ωB97M-V": {"on_each_member's_sign": {"agree": 3, "disagree": 0, "too_close_to_tell": 1}, "on_each_pair's_order": {"agree": 6, "disagree": 0}, "mean_difference": 9.18, "mean_absolute_difference_as_percent_of_the_mean_size": 25.4, "mean_absolute_difference_in_changes_between_members_as_percent_of_their_mean_size": 9.7}, "CCSD(T) against ωB97M-V": {"on_each_member's_sign": {"agree": 3, "disagree": 0, "too_close_to_tell": 1}, "on_each_pair's_order": {"agree": 6, "disagree": 0}, "mean_difference": 6.48, "mean_absolute_difference_as_percent_of_the_mean_size": 17.9, "mean_absolute_difference_in_changes_between_members_as_percent_of_their_mean_size": 2.9}, "ωB97M-V in C-PCM against ωB97M-V": {"on_each_member's_sign": {"agree": 3, "disagree": 0, "too_close_to_tell": 1}, "on_each_pair's_order": {"agree": 6, "disagree": 0}, "mean_difference": -1.72, "mean_absolute_difference_as_percent_of_the_mean_size": 6.6, "mean_absolute_difference_in_changes_between_members_as_percent_of_their_mean_size": 6.7}}}]}